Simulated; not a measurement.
{"series": "A molecule breaks one of a surface atom's bonds (the proton's relay: none; the surface: Ge(100)-(2×1), with one H on each dimer atom; the site: 1; the bond: to *GeH (a dimer bond); the atom's end groups: (NH₂); the atom's bonds to the solid: 3)", "what_changes": "the etchant", "about": "These values are gathered from the members' own records, and the series may have further members that aren't given here. A pair of members is compared in the methods that have both. The methods disagree on it if two put it in opposite orders, each by more than any stated margin, and it's otherwise too close to tell if one is within that margin. Signs are counted likewise. A percentage is null where the mean size is within the margin. Agreement between methods doesn't show that they're right.", "quantities": [{"quantity": "the barrier from the lowest earlier minimum on the surface to the saddle, in eV", "methods_and_checks": ["Plane-wave PAW DFT on slabs in VASP 6.6.1, with no zero-point terms. A learned potential proposed the structures, r²SCAN+rVV10 converged them, and any other method is a single point on those. Where 17 saddles from the same search were set against experiments, mostly for small molecules on silicon and metals, r²SCAN+rVV10's energy from the gas was off by 0.38 eV on average (70% of their mean size), and too low in 16. Against seven measured activation energies of eliminations from silanes, halodisilanes and germanes in the gas, r²SCAN+rVV10 with zero-point terms was off by 0.18 eV on average (8%), and missed our mark on the changes between like reactions (0.28 eV off, or about 100% of their mean size). On those molecules ωB97M-V (7%) and CCSD(T) (5%) met our marks. The highest step of one atom's removal didn't predict the measured activation energies of eight whole etches of Si and SiO₂, and missed our mark. Three of those, all by halogens or their atoms, had a stage for which no path to a stable product was found, and the other five were off by 0.8 eV on average (about 80%). These checks, and any counts of repeated searches, are from calculations in our DFT code, another code. The quickest 26 of 28 steps that were searched afresh in both codes had the same sort of outcome, though in one a search found only a part of the path. Their r²SCAN+rVV10 barriers and other energies differed by a mean 0.018 eV (under 2%), and by at most 0.05 eV but for two reaction energies (0.13 and 0.28 eV), whose searches probably found different products. The other 2 weren't compared. RPBE has no dispersion term, so can put a state that dispersion binds, as it does a large adsorbed molecule, far too high. The methods' agreement is therefore also counted without it. A value “on a cluster” is a hybrid's on the slab, corrected to the named method on a cluster that is cut from it, and so isn't independent of that hybrid's."], "members": [{"member": "HCl", "note": "Its own record lists a doubt. In its adsorbed complex a proton is shared or has passed to a base.", "r²SCAN+rVV10": 1.77, "HSE06-D3(BJ)": 1.9, "rev-vdW-DF2": 1.69, "RPBE": 1.61, "ωB97M-V on a cluster": 1.99}, {"member": "HF", "note": "Its own record lists a doubt.", "r²SCAN+rVV10": 1.58, "HSE06-D3(BJ)": 1.61, "rev-vdW-DF2": 1.41, "RPBE": 1.48, "ωB97M-V on a cluster": 1.6}, {"member": "H₂O", "r²SCAN+rVV10": 1.27, "HSE06-D3(BJ)": 1.31, "rev-vdW-DF2": 1.11, "RPBE": 1.3, "ωB97M-V on a cluster": 1.36}], "agreement": {"margin": 0.03, "all methods but RPBE and ωB97M-V on a cluster": {"on_each_member's_sign": {"agree": 3, "disagree": 0}, "on_each_pair's_order": {"agree": 3, "disagree": 0}}, "all methods": {"on_each_member's_sign": {"agree": 3, "disagree": 0}, "on_each_pair's_order": {"agree": 3, "disagree": 0}}, "HSE06-D3(BJ) against r²SCAN+rVV10": {"on_each_member's_sign": {"agree": 3, "disagree": 0}, "on_each_pair's_order": {"agree": 3, "disagree": 0}, "mean_difference": 0.0667, "mean_absolute_difference_as_percent_of_the_mean_size": 4.3, "mean_absolute_difference_in_changes_between_members_as_percent_of_their_mean_size": 20.0}, "rev-vdW-DF2 against r²SCAN+rVV10": {"on_each_member's_sign": {"agree": 3, "disagree": 0}, "on_each_pair's_order": {"agree": 3, "disagree": 0}, "mean_difference": -0.137, "mean_absolute_difference_as_percent_of_the_mean_size": 8.9, "mean_absolute_difference_in_changes_between_members_as_percent_of_their_mean_size": 18.0}, "RPBE against r²SCAN+rVV10": {"on_each_member's_sign": {"agree": 3, "disagree": 0}, "on_each_pair's_order": {"agree": 3, "disagree": 0}, "mean_difference": -0.0767, "mean_absolute_difference_as_percent_of_the_mean_size": 6.3, "mean_absolute_difference_in_changes_between_members_as_percent_of_their_mean_size": 38.0}, "ωB97M-V on a cluster against r²SCAN+rVV10": {"on_each_member's_sign": {"agree": 3, "disagree": 0}, "on_each_pair's_order": {"agree": 3, "disagree": 0}, "mean_difference": 0.11, "mean_absolute_difference_as_percent_of_the_mean_size": 7.1, "mean_absolute_difference_in_changes_between_members_as_percent_of_their_mean_size": 40.0}}}, {"quantity": "the largest rise on the whole way from the reactants to the products, any desorption included, in eV", "methods_and_checks": ["Plane-wave PAW DFT on slabs in VASP 6.6.1, with no zero-point terms. A learned potential proposed the structures, r²SCAN+rVV10 converged them, and any other method is a single point on those. Where 17 saddles from the same search were set against experiments, mostly for small molecules on silicon and metals, r²SCAN+rVV10's energy from the gas was off by 0.38 eV on average (70% of their mean size), and too low in 16. Against seven measured activation energies of eliminations from silanes, halodisilanes and germanes in the gas, r²SCAN+rVV10 with zero-point terms was off by 0.18 eV on average (8%), and missed our mark on the changes between like reactions (0.28 eV off, or about 100% of their mean size). On those molecules ωB97M-V (7%) and CCSD(T) (5%) met our marks. The highest step of one atom's removal didn't predict the measured activation energies of eight whole etches of Si and SiO₂, and missed our mark. Three of those, all by halogens or their atoms, had a stage for which no path to a stable product was found, and the other five were off by 0.8 eV on average (about 80%). These checks, and any counts of repeated searches, are from calculations in our DFT code, another code. The quickest 26 of 28 steps that were searched afresh in both codes had the same sort of outcome, though in one a search found only a part of the path. Their r²SCAN+rVV10 barriers and other energies differed by a mean 0.018 eV (under 2%), and by at most 0.05 eV but for two reaction energies (0.13 and 0.28 eV), whose searches probably found different products. The other 2 weren't compared. RPBE has no dispersion term, so can put a state that dispersion binds, as it does a large adsorbed molecule, far too high. The methods' agreement is therefore also counted without it. A value “on a cluster” is a hybrid's on the slab, corrected to the named method on a cluster that is cut from it, and so isn't independent of that hybrid's."], "members": [{"member": "HCl", "note": "Its own record lists a doubt. In its adsorbed complex a proton is shared or has passed to a base.", "r²SCAN+rVV10": 1.77, "HSE06-D3(BJ)": 1.9, "rev-vdW-DF2": 1.69, "RPBE": 1.61, "ωB97M-V on a cluster": 1.99}, {"member": "HF", "note": "Its own record lists a doubt.", "r²SCAN+rVV10": 1.58, "HSE06-D3(BJ)": 1.61, "rev-vdW-DF2": 1.41, "RPBE": 1.48, "ωB97M-V on a cluster": 1.6}, {"member": "H₂O", "r²SCAN+rVV10": 1.27, "HSE06-D3(BJ)": 1.31, "rev-vdW-DF2": 1.11, "RPBE": 1.3, "ωB97M-V on a cluster": 1.36}], "agreement": {"margin": 0.03, "all methods but RPBE and ωB97M-V on a cluster": {"on_each_member's_sign": {"agree": 3, "disagree": 0}, "on_each_pair's_order": {"agree": 3, "disagree": 0}}, "all methods": {"on_each_member's_sign": {"agree": 3, "disagree": 0}, "on_each_pair's_order": {"agree": 3, "disagree": 0}}, "HSE06-D3(BJ) against r²SCAN+rVV10": {"on_each_member's_sign": {"agree": 3, "disagree": 0}, "on_each_pair's_order": {"agree": 3, "disagree": 0}, "mean_difference": 0.0667, "mean_absolute_difference_as_percent_of_the_mean_size": 4.3, "mean_absolute_difference_in_changes_between_members_as_percent_of_their_mean_size": 20.0}, "rev-vdW-DF2 against r²SCAN+rVV10": {"on_each_member's_sign": {"agree": 3, "disagree": 0}, "on_each_pair's_order": {"agree": 3, "disagree": 0}, "mean_difference": -0.137, "mean_absolute_difference_as_percent_of_the_mean_size": 8.9, "mean_absolute_difference_in_changes_between_members_as_percent_of_their_mean_size": 18.0}, "RPBE against r²SCAN+rVV10": {"on_each_member's_sign": {"agree": 3, "disagree": 0}, "on_each_pair's_order": {"agree": 3, "disagree": 0}, "mean_difference": -0.0767, "mean_absolute_difference_as_percent_of_the_mean_size": 6.3, "mean_absolute_difference_in_changes_between_members_as_percent_of_their_mean_size": 38.0}, "ωB97M-V on a cluster against r²SCAN+rVV10": {"on_each_member's_sign": {"agree": 3, "disagree": 0}, "on_each_pair's_order": {"agree": 3, "disagree": 0}, "mean_difference": 0.11, "mean_absolute_difference_as_percent_of_the_mean_size": 7.1, "mean_absolute_difference_in_changes_between_members_as_percent_of_their_mean_size": 40.0}}}, {"quantity": "the saddle's energy from the gas, in eV", "methods_and_checks": ["Plane-wave PAW DFT on slabs in VASP 6.6.1, with no zero-point terms. A learned potential proposed the structures, r²SCAN+rVV10 converged them, and any other method is a single point on those. Where 17 saddles from the same search were set against experiments, mostly for small molecules on silicon and metals, r²SCAN+rVV10's energy from the gas was off by 0.38 eV on average (70% of their mean size), and too low in 16. Against seven measured activation energies of eliminations from silanes, halodisilanes and germanes in the gas, r²SCAN+rVV10 with zero-point terms was off by 0.18 eV on average (8%), and missed our mark on the changes between like reactions (0.28 eV off, or about 100% of their mean size). On those molecules ωB97M-V (7%) and CCSD(T) (5%) met our marks. The highest step of one atom's removal didn't predict the measured activation energies of eight whole etches of Si and SiO₂, and missed our mark. Three of those, all by halogens or their atoms, had a stage for which no path to a stable product was found, and the other five were off by 0.8 eV on average (about 80%). These checks, and any counts of repeated searches, are from calculations in our DFT code, another code. The quickest 26 of 28 steps that were searched afresh in both codes had the same sort of outcome, though in one a search found only a part of the path. Their r²SCAN+rVV10 barriers and other energies differed by a mean 0.018 eV (under 2%), and by at most 0.05 eV but for two reaction energies (0.13 and 0.28 eV), whose searches probably found different products. The other 2 weren't compared. RPBE has no dispersion term, so can put a state that dispersion binds, as it does a large adsorbed molecule, far too high. The methods' agreement is therefore also counted without it. A value “on a cluster” is a hybrid's on the slab, corrected to the named method on a cluster that is cut from it, and so isn't independent of that hybrid's."], "members": [{"member": "HCl", "note": "Its own record lists a doubt. In its adsorbed complex a proton is shared or has passed to a base.", "r²SCAN+rVV10": 0.78, "HSE06-D3(BJ)": 0.9, "rev-vdW-DF2": 0.7, "RPBE": 1.24, "ωB97M-V on a cluster": 1.08}, {"member": "HF", "note": "Its own record lists a doubt.", "r²SCAN+rVV10": 0.79, "HSE06-D3(BJ)": 0.9, "rev-vdW-DF2": 0.66, "RPBE": 1.07, "ωB97M-V on a cluster": 0.92}, {"member": "H₂O", "r²SCAN+rVV10": 0.82, "HSE06-D3(BJ)": 0.91, "rev-vdW-DF2": 0.7, "RPBE": 1.23, "ωB97M-V on a cluster": 0.96}], "agreement": {"margin": 0.03, "all methods but RPBE and ωB97M-V on a cluster": {"on_each_member's_sign": {"agree": 3, "disagree": 0}, "on_each_pair's_order": {"agree": 0, "disagree": 0, "too_close_to_tell": 3}}, "all methods": {"on_each_member's_sign": {"agree": 3, "disagree": 0}, "on_each_pair's_order": {"agree": 0, "disagree": 1, "too_close_to_tell": 2}}, "HSE06-D3(BJ) against r²SCAN+rVV10": {"on_each_member's_sign": {"agree": 3, "disagree": 0}, "on_each_pair's_order": {"agree": 0, "disagree": 0, "too_close_to_tell": 3}, "mean_difference": 0.107, "mean_absolute_difference_as_percent_of_the_mean_size": 13.4, "mean_absolute_difference_in_changes_between_members_as_percent_of_their_mean_size": null}, "rev-vdW-DF2 against r²SCAN+rVV10": {"on_each_member's_sign": {"agree": 3, "disagree": 0}, "on_each_pair's_order": {"agree": 0, "disagree": 0, "too_close_to_tell": 3}, "mean_difference": -0.11, "mean_absolute_difference_as_percent_of_the_mean_size": 13.8, "mean_absolute_difference_in_changes_between_members_as_percent_of_their_mean_size": null}, "RPBE against r²SCAN+rVV10": {"on_each_member's_sign": {"agree": 3, "disagree": 0}, "on_each_pair's_order": {"agree": 0, "disagree": 0, "too_close_to_tell": 3}, "mean_difference": 0.383, "mean_absolute_difference_as_percent_of_the_mean_size": 48.1, "mean_absolute_difference_in_changes_between_members_as_percent_of_their_mean_size": null}, "ωB97M-V on a cluster against r²SCAN+rVV10": {"on_each_member's_sign": {"agree": 3, "disagree": 0}, "on_each_pair's_order": {"agree": 0, "disagree": 1, "too_close_to_tell": 2}, "mean_difference": 0.19, "mean_absolute_difference_as_percent_of_the_mean_size": 23.8, "mean_absolute_difference_in_changes_between_members_as_percent_of_their_mean_size": null}}}, {"quantity": "the adsorption energy, in eV", "methods_and_checks": ["Plane-wave PAW DFT on slabs in VASP 6.6.1, with no zero-point terms. A learned potential proposed the structures, r²SCAN+rVV10 converged them, and any other method is a single point on those. Where 17 saddles from the same search were set against experiments, mostly for small molecules on silicon and metals, r²SCAN+rVV10's energy from the gas was off by 0.38 eV on average (70% of their mean size), and too low in 16. Against seven measured activation energies of eliminations from silanes, halodisilanes and germanes in the gas, r²SCAN+rVV10 with zero-point terms was off by 0.18 eV on average (8%), and missed our mark on the changes between like reactions (0.28 eV off, or about 100% of their mean size). On those molecules ωB97M-V (7%) and CCSD(T) (5%) met our marks. The highest step of one atom's removal didn't predict the measured activation energies of eight whole etches of Si and SiO₂, and missed our mark. Three of those, all by halogens or their atoms, had a stage for which no path to a stable product was found, and the other five were off by 0.8 eV on average (about 80%). These checks, and any counts of repeated searches, are from calculations in our DFT code, another code. The quickest 26 of 28 steps that were searched afresh in both codes had the same sort of outcome, though in one a search found only a part of the path. Their r²SCAN+rVV10 barriers and other energies differed by a mean 0.018 eV (under 2%), and by at most 0.05 eV but for two reaction energies (0.13 and 0.28 eV), whose searches probably found different products. The other 2 weren't compared. RPBE has no dispersion term, so can put a state that dispersion binds, as it does a large adsorbed molecule, far too high. The methods' agreement is therefore also counted without it. A value “on a cluster” is a hybrid's on the slab, corrected to the named method on a cluster that is cut from it, and so isn't independent of that hybrid's."], "members": [{"member": "HCl", "note": "Its own record lists a doubt. In its adsorbed complex a proton is shared or has passed to a base.", "r²SCAN+rVV10": -1.0, "HSE06-D3(BJ)": -1.0, "rev-vdW-DF2": -1.0, "RPBE": -0.37, "ωB97M-V on a cluster": -0.92}, {"member": "HF", "note": "Its own record lists a doubt.", "r²SCAN+rVV10": -0.79, "HSE06-D3(BJ)": -0.71, "rev-vdW-DF2": -0.75, "RPBE": -0.41, "ωB97M-V on a cluster": -0.68}, {"member": "H₂O", "r²SCAN+rVV10": -0.45, "HSE06-D3(BJ)": -0.4, "rev-vdW-DF2": -0.41, "RPBE": -0.07, "ωB97M-V on a cluster": -0.4}], "agreement": {"margin": 0.03, "all methods but RPBE and ωB97M-V on a cluster": {"on_each_member's_sign": {"agree": 3, "disagree": 0}, "on_each_pair's_order": {"agree": 3, "disagree": 0}}, "all methods": {"on_each_member's_sign": {"agree": 3, "disagree": 0}, "on_each_pair's_order": {"agree": 2, "disagree": 1}}, "HSE06-D3(BJ) against r²SCAN+rVV10": {"on_each_member's_sign": {"agree": 3, "disagree": 0}, "on_each_pair's_order": {"agree": 3, "disagree": 0}, "mean_difference": 0.0433, "mean_absolute_difference_as_percent_of_the_mean_size": 5.8, "mean_absolute_difference_in_changes_between_members_as_percent_of_their_mean_size": 14.5}, "rev-vdW-DF2 against r²SCAN+rVV10": {"on_each_member's_sign": {"agree": 3, "disagree": 0}, "on_each_pair's_order": {"agree": 3, "disagree": 0}, "mean_difference": 0.0267, "mean_absolute_difference_as_percent_of_the_mean_size": 3.6, "mean_absolute_difference_in_changes_between_members_as_percent_of_their_mean_size": 7.3}, "RPBE against r²SCAN+rVV10": {"on_each_member's_sign": {"agree": 3, "disagree": 0}, "on_each_pair's_order": {"agree": 2, "disagree": 1}, "mean_difference": 0.463, "mean_absolute_difference_as_percent_of_the_mean_size": 62.1, "mean_absolute_difference_in_changes_between_members_as_percent_of_their_mean_size": 45.5}, "ωB97M-V on a cluster against r²SCAN+rVV10": {"on_each_member's_sign": {"agree": 3, "disagree": 0}, "on_each_pair's_order": {"agree": 3, "disagree": 0}, "mean_difference": 0.08, "mean_absolute_difference_as_percent_of_the_mean_size": 10.7, "mean_absolute_difference_in_changes_between_members_as_percent_of_their_mean_size": 10.9}}}, {"quantity": "the reaction energy, in eV", "methods_and_checks": ["Plane-wave PAW DFT on slabs in VASP 6.6.1, with no zero-point terms. A learned potential proposed the structures, r²SCAN+rVV10 converged them, and any other method is a single point on those. Where 17 saddles from the same search were set against experiments, mostly for small molecules on silicon and metals, r²SCAN+rVV10's energy from the gas was off by 0.38 eV on average (70% of their mean size), and too low in 16. Against seven measured activation energies of eliminations from silanes, halodisilanes and germanes in the gas, r²SCAN+rVV10 with zero-point terms was off by 0.18 eV on average (8%), and missed our mark on the changes between like reactions (0.28 eV off, or about 100% of their mean size). On those molecules ωB97M-V (7%) and CCSD(T) (5%) met our marks. The highest step of one atom's removal didn't predict the measured activation energies of eight whole etches of Si and SiO₂, and missed our mark. Three of those, all by halogens or their atoms, had a stage for which no path to a stable product was found, and the other five were off by 0.8 eV on average (about 80%). These checks, and any counts of repeated searches, are from calculations in our DFT code, another code. The quickest 26 of 28 steps that were searched afresh in both codes had the same sort of outcome, though in one a search found only a part of the path. Their r²SCAN+rVV10 barriers and other energies differed by a mean 0.018 eV (under 2%), and by at most 0.05 eV but for two reaction energies (0.13 and 0.28 eV), whose searches probably found different products. The other 2 weren't compared. RPBE has no dispersion term, so can put a state that dispersion binds, as it does a large adsorbed molecule, far too high. The methods' agreement is therefore also counted without it. A value “on a cluster” is a hybrid's on the slab, corrected to the named method on a cluster that is cut from it, and so isn't independent of that hybrid's."], "members": [{"member": "HCl", "note": "Its own record lists a doubt. In its adsorbed complex a proton is shared or has passed to a base.", "r²SCAN+rVV10": -0.71, "HSE06-D3(BJ)": -0.71, "rev-vdW-DF2": -0.63, "RPBE": 0.0, "ωB97M-V on a cluster": -0.78}, {"member": "HF", "note": "Its own record lists a doubt.", "r²SCAN+rVV10": -0.61, "HSE06-D3(BJ)": -0.47, "rev-vdW-DF2": -0.5, "RPBE": -0.06, "ωB97M-V on a cluster": -0.65}, {"member": "H₂O", "note": "It's to the lowest product found. The path's own is -0.14 eV in r²SCAN+rVV10. ", "r²SCAN+rVV10": -0.22, "HSE06-D3(BJ)": -0.1, "rev-vdW-DF2": -0.11, "RPBE": 0.41}], "agreement": {"margin": 0.03, "all methods but RPBE and ωB97M-V on a cluster": {"on_each_member's_sign": {"agree": 3, "disagree": 0}, "on_each_pair's_order": {"agree": 3, "disagree": 0}}, "all methods": {"on_each_member's_sign": {"agree": 1, "disagree": 1, "too_close_to_tell": 1}, "on_each_pair's_order": {"agree": 2, "disagree": 1}}, "HSE06-D3(BJ) against r²SCAN+rVV10": {"on_each_member's_sign": {"agree": 3, "disagree": 0}, "on_each_pair's_order": {"agree": 3, "disagree": 0}, "mean_difference": 0.0867, "mean_absolute_difference_as_percent_of_the_mean_size": 16.9, "mean_absolute_difference_in_changes_between_members_as_percent_of_their_mean_size": 28.6}, "rev-vdW-DF2 against r²SCAN+rVV10": {"on_each_member's_sign": {"agree": 3, "disagree": 0}, "on_each_pair's_order": {"agree": 3, "disagree": 0}, "mean_difference": 0.1, "mean_absolute_difference_as_percent_of_the_mean_size": 19.5, "mean_absolute_difference_in_changes_between_members_as_percent_of_their_mean_size": 6.1}, "RPBE against r²SCAN+rVV10": {"on_each_member's_sign": {"agree": 1, "disagree": 1, "too_close_to_tell": 1}, "on_each_pair's_order": {"agree": 2, "disagree": 1}, "mean_difference": 0.63, "mean_absolute_difference_as_percent_of_the_mean_size": 122.7, "mean_absolute_difference_in_changes_between_members_as_percent_of_their_mean_size": 32.7}, "ωB97M-V on a cluster against r²SCAN+rVV10": {"on_each_member's_sign": {"agree": 2, "disagree": 0}, "on_each_pair's_order": {"agree": 1, "disagree": 0}, "mean_difference": -0.055, "mean_absolute_difference_as_percent_of_the_mean_size": 8.3, "mean_absolute_difference_in_changes_between_members_as_percent_of_their_mean_size": 30.0}}}]}